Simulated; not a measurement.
{"formula": "BaPtGe", "space_group": "P2_13", "property": "plasma frequency and Fermi velocity", "method": {"name": "r²SCAN", "program": "The DFT code and BoltzTraP2 26.3.1", "known_error": "In our tests on 28 metals, its plasma frequencies missed the measured ones by 13% in the median and were mostly too high, most of all in the magnets Fe and FeSn, at 1.7 and 2.6 times the measured."}, "notes": ["BoltzTraP2 interpolated the bands from 48 irreducible k-points. The sums over the Fermi surface are at 300 K, without spin–orbit coupling. The plasma frequency is Drude's, unscreened. All electrons are taken to have one mean free path λ, which isn't calculated. Correlations that make electrons heavier are left out."], "values": {"plasma_frequency_eV": 2.49, "rms_fermi_velocity_1e5_m_per_s": 5.53, "resistivity_times_mean_free_path_1e-16_ohm_m2": 44.4}, "structure": {"cell": {"a": 6.791}, "sites": [["Ba", "4a", 0.1123, 0.1123, 0.1123], ["Pt", "4a", 0.8412, 0.8412, 0.8412], ["Ge", "4a", 0.4073, 0.4073, 0.4073]], "relaxed_in": "r²SCAN", "starting_structure": "a measured one from the Crystallography Open Database"}, "ground_state": {"method": "r²SCAN", "program": "dft", "energy_above_hull_meV_per_atom": 0, "magnetic_order": "none"}, "run_times": {"this_property": ["r²SCAN single point with band energies, 2 runs (12 atoms, 128 k-points): 38 s (bands at 22 k-points) and 55 s (bands at 48 k-points) on 4 vCPUs (Intel Xeon).", "r²SCAN single point with band energies (12 atoms, 128 k-points, bands at 320 k-points): 64 s on 16 vCPUs (AMD EPYC).", "BoltzTraP2, band interpolation and Boltzmann transport, 2 runs (12 atoms, 5 bands): 3 s (22 irreducible k-points) and 3 s (48 irreducible k-points) on 4 vCPUs (Intel Xeon).", "Together these used 24 vCPU-minutes."]}}